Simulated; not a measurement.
{"property": "core-level binding energies and their shifts (XPS)", "surface": "bare In₀.₅Ga₀.₅As(110)", "species": "AcOH (acetic acid), adsorbed whole. 1 of its O is bonded to 1 Ga of the surface.", "structure_from": "r²SCAN+rVV10 in our DFT code relaxed it, after a search with a learned potential. It's the lowest structure found in which the adsorbate stays whole, and its reactions, which may lead lower, weren't searched for. In that functional it lies at -1.06 eV from the clean slab and the free adsorbate.", "series": ["Core levels after adsorption of AcOH on the bare (110) faces of zinc-blende semiconductors, changing the compound"], "slab": "The slab was cut from the bulk crystal, with 5 atomic layers and a bare, relaxed back. The lowest 2 are held. Here its cell has 30 As, 15 In, 15 Ga, 2 C, 2 O and 4 H in all, on 1.46 nm², which makes 0.69 of the added species per nm². The alloy is modelled as ordered, with alternate cube planes of In and Ga, so that the two alternate along the face's chains.", "definition": "A binding energy is the energy that takes one electron out of that atom's core shell, with the other electrons relaxed and the nuclei held, as in the main line of an X-ray photoelectron spectrum (XPS). It counts from the clean face's vacuum level, with the substrate's own lines held where they are on the clean face, as spectra are aligned in practice. A measured spectrum counts from the sample's Fermi level, and so lies several eV lower, so it's the distances between the lines here, the substrate's included, that compare with one. A shift is this line less the other, so that a positive one is a higher binding energy. Its initial-state part is the change in the depth of the shell's Kohn–Sham level without a hole, and its final-state part is the rest, which is negative where the hole is better screened. Satellites, multiplets and vibrations are left out.", "method": "Plane-wave PAW DFT in VASP 6.6.1, in r²SCAN, HSE06 and PBEsol, all on that one structure, with a cutoff of 450 eV, real-space projectors, Gaussian smearing of 0.05 eV, a shifted 2×2 mesh, and the Coulomb kernel cut off across the vacuum. The PAW files are As_GW, In_d, Ga_d, C, O and H. Each energy is the difference of two self-consistent total energies, with and without the hole (ΔSCF). The hole is spherical and has no spin, and the rest of the core is frozen. The runs have no spin. The electron leaves the slab. Our own classical correction turns the thin slab, with a hole in every cell, into a thick solid with one hole. It treats the hole as a charge in a layered dielectric (after Komsa and Pasquarello, Phys. Rev. Lett. 110, 095505, 2013), whose permittivity is the slab's own answer to a field in r²SCAN. With a hole the bands' fillings are held, with few or no empty bands, so VASP's warnings of too few bands and of their order are expected. The energy is minimised until a step gains under 3 meV, or for at most 16 steps (twice, if those still gain over 30), in PBEsol from the ground state's orbitals, and then in each other functional from the last one's. That aims at the state which grows out of the ground state, though where the hole pulls an empty level down, electrons can drift into it. HSE06 took one point of that mesh, plus r²SCAN's change from there to the whole mesh. Charges are Bader's, from critic2, and count the hole's own. They're only a rough guide to a shift, since a hole makes its atom's basin swell, and the border between two atoms of one element moves easily. So a species' gain of Bader electrons overstates what the hole draws from the slab, most of all where its atom is bonded to the surface. A bond here is a distance within about 0.4 Å of the sum of two covalent radii.", "scale": "The calculation gives only differences, so each functional is made to match one measured line of each element, which no shift depends on: O 1s at 539.9 eV in H2O gas (as given by Ozaki et al., 2016); C 1s at 290.84 eV in CH4 gas (as given by Wang and Chong, 2025); Ga 2p3/2 at 1116.4 eV from the Fermi level in gallium (as given by the X-Ray Data Booklet), with HSE06 made to match r²SCAN on GaMe3 gas instead; As 3d5/2 at 41.7 eV from the Fermi level in arsenic (as given by the X-Ray Data Booklet), with HSE06 made to match r²SCAN on AsH3 gas instead; In 3d5/2 at 443.9 eV from the Fermi level in indium (as given by the X-Ray Data Booklet), with HSE06 made to match r²SCAN on InMe3 gas instead. ", "known_errors": "Our lab check was on bare and ended faces of Si, Ge, diamond and SiC, small organic molecules on Si and Ge, and bare III–V faces. r²SCAN missed 31 measured shifts between two lines of one element in one sample by 0.12 eV on average, or 25% of their mean size (HSE06 by 0.12 eV and PBEsol by 0.14 eV), and by 0.6 at most, and had the right sign in 24 of the 25 of 0.2 eV or more. It missed 6 distances between lines of unlike elements by 0.17 eV on average, or 0.06% (HSE06 by 0.16 eV and PBEsol by 0.24 eV), and by 0.3 at most. In a change of those from one species or surface to another it missed by 0.23 eV, or 25% of the changes' mean size. That met our own marks. It had no case like this one, with such a species on this sort of substrate, so these values' errors may be larger. The scale of Ga, As and In is set in a metallic crystal, and carries over to other materials less well. On such scales r²SCAN's binding energies of gases were off from measurements by -0.1 to +0.1 eV for Sn, -1.2 to -0.3 eV for Ti, -1.1 to -0.3 eV for Cr, +0.3 to +0.4 eV for Fe and +0.2 to +0.9 eV for Co (at most 0.3%), and no other element was tested. A distance between such a line and another element's has that error too, and shifts between like compounds should be surer. On the molecules by which we chose the PAW files, r²SCAN's shifts differed on average from those of all-electron PySCF, whose whole core relaxes, by 0.03 eV for O (2%; 8 molecules; 0.05 eV in the final-state part alone), 0.05 eV for C (1%; 10 molecules; 0.03 eV in the final-state part alone), 0.04 eV for Ga (2%; 4 molecules; 0.29 eV in the final-state part alone), 0.07 eV for As (3%; 3 molecules; 0.03 eV in the final-state part alone) and 0.04 eV for In (2%; 3 molecules; 0.08 eV in the final-state part alone). In tests on a few insulators and semiconductors, a line moved by 0.03 eV on average and 0.16 at most with the holes twice as far apart, at the same coverage (21 holes, in PBEsol); by 0.03 eV on average and 0.10 at most with a thicker slab (9 holes, in PBEsol); by 0.01 eV on average and 0.08 at most with a finer k-mesh (15 holes, in PBEsol); by 0.03 eV on average and 0.13 at most with a cutoff of 600 eV and exact projectors (9 holes, in r²SCAN). Between our thin slabs of one compound, the distance of the substrate's own lines from each other varies by up to about 0.4 eV (0.7 in SrTiO₃). No shift of a surface species from a free molecule was checked against measurements, and such a one also has the error of the face's vacuum level. The lines are for this coverage, and include the field of the species in the other cells. In three PBEsol tests outside metals, a quarter of the coverage moved a line by 0.14 to 0.37 eV, or 14 to 27% of the species' change to the vacuum level. A line also depends on its structure: bonds 0.02 Å shorter moved one molecule's Hf 4f by 0.22 eV.", "substrate": {"about": "Its own lines are of a hole on one atom near the clean slab's middle, which is only 4 Å under its outermost atoms, moved by their initial-state shifts to the mean of that element's atoms there.", "binding_energy_eV": {"In 3d5/2": {"r²SCAN": 449.01, "HSE06": 448.97, "PBEsol": 448.91}, "Ga 2p3/2": {"r²SCAN": 1121.79, "HSE06": 1121.81, "PBEsol": 1121.62}, "As 3d5/2": {"r²SCAN": 45.48, "HSE06": 45.52, "PBEsol": 45.56}}, "electronic_permittivity_in_the_slab's_middle_in_r²SCAN": 12.8, "change_of_the_vacuum_level_from_the_clean_face's_in_r²SCAN_eV": -0.51}, "lines": [{"line": "O 1s", "atom": "O1", "which_is": "O in AcOH, bonded to C, and to Ga of the surface", "atoms_like_it_with_itself": 1, "bond_lengths_ang": {"C": [1.24], "surface Ga": [2.04]}, "height_over_the_clean_face's_outermost_heavy_atom_ang": 0.9, "doubt": "Its energy was slow to settle, probably as electrons drifted into a level that the hole pulls down. So every functional's value may include some or all of that transfer, and a measured line may be split, or lie higher. ", "binding_energy_eV": {"r²SCAN": 537.7, "HSE06": 537.69, "PBEsol": 537.67}, "shifts": [{"from": "free AcOH's O bonded to C", "eV": {"r²SCAN": -0.49, "HSE06": -0.51, "PBEsol": -0.59}, "initial-state_part_in_r²SCAN_eV": 1.89, "final-state_part_in_r²SCAN_eV": -2.38}], "in_r²SCAN": {"bader_charge_without_and_with_the_hole_e": [-1.25, -0.74], "species'_gain_of_bader_electrons_with_the_hole": 0.26, "correction_for_the_hole's_images_already_included_eV": 2.23}}, {"line": "C 1s", "atom": "C2", "which_is": "C in AcOH, bonded to 2 O and C", "atoms_like_it_with_itself": 1, "bond_lengths_ang": {"O": [1.24, 1.31], "C": [1.48]}, "height_over_the_clean_face's_outermost_heavy_atom_ang": 1.9, "doubt": "Its energy was slow to settle, probably as electrons drifted into a level that the hole pulls down. So every functional's value may include some or all of that transfer, and a measured line may be split, or lie higher. ", "binding_energy_eV": {"r²SCAN": 293.5, "HSE06": 293.9, "PBEsol": 293.23}, "shifts": [{"from": "free AcOH's C bonded to 2 O and C", "eV": {"r²SCAN": -1.76, "HSE06": -1.57, "PBEsol": -1.94}, "initial-state_part_in_r²SCAN_eV": 1.63, "final-state_part_in_r²SCAN_eV": -3.39}], "in_r²SCAN": {"bader_charge_without_and_with_the_hole_e": [1.58, 0.39], "species'_gain_of_bader_electrons_with_the_hole": 0.67, "correction_for_the_hole's_images_already_included_eV": 2.04}}, {"line": "O 1s", "atom": "O3", "which_is": "O in AcOH, bonded to H and C", "atoms_like_it_with_itself": 1, "bond_lengths_ang": {"H": [1.0], "C": [1.31]}, "height_over_the_clean_face's_outermost_heavy_atom_ang": 2.3, "doubt": "Its energy was slow to settle, probably as electrons drifted into a level that the hole pulls down. So every functional's value may include some or all of that transfer, and a measured line may be split, or lie higher. ", "binding_energy_eV": {"r²SCAN": 538.77, "HSE06": 538.79, "PBEsol": 538.67}, "shifts": [{"from": "free AcOH's O bonded to H and C", "eV": {"r²SCAN": -1.37, "HSE06": -1.35, "PBEsol": -1.47}, "initial-state_part_in_r²SCAN_eV": 1.08, "final-state_part_in_r²SCAN_eV": -2.45}], "in_r²SCAN": {"bader_charge_without_and_with_the_hole_e": [-1.21, -0.74], "species'_gain_of_bader_electrons_with_the_hole": 0.34, "correction_for_the_hole's_images_already_included_eV": 2.3}}, {"line": "C 1s", "atom": "C4", "which_is": "C in AcOH, bonded to 3 H and C", "atoms_like_it_with_itself": 1, "bond_lengths_ang": {"H": [1.09, 1.09, 1.09], "C": [1.48]}, "height_over_the_clean_face's_outermost_heavy_atom_ang": 2.6, "binding_energy_eV": {"r²SCAN": 290.75, "HSE06": 290.79, "PBEsol": 290.63}, "shifts": [{"from": "free AcOH's C bonded to 3 H and C", "eV": {"r²SCAN": -0.83, "HSE06": -0.82, "PBEsol": -0.93}, "initial-state_part_in_r²SCAN_eV": 0.9, "final-state_part_in_r²SCAN_eV": -1.73}], "in_r²SCAN": {"bader_charge_without_and_with_the_hole_e": [-0.03, -1.14], "species'_gain_of_bader_electrons_with_the_hole": 0.19, "correction_for_the_hole's_images_already_included_eV": 2.46}}, {"line": "Ga 2p3/2", "atom": "Ga5", "which_is": "surface Ga bonded to 3 As, and to O of the species", "atoms_like_it_with_itself": 1, "bond_lengths_ang": {"As": [2.46, 2.46, 2.46], "species O": [2.04]}, "height_over_the_clean_face's_outermost_heavy_atom_ang": -0.6, "binding_energy_eV": {"r²SCAN": 1121.93, "HSE06": 1121.97, "PBEsol": 1121.76}, "shifts": [{"from": "the substrate's own line", "eV": {"r²SCAN": 0.14, "HSE06": 0.15, "PBEsol": 0.13}, "initial-state_part_in_r²SCAN_eV": -0.21, "final-state_part_in_r²SCAN_eV": 0.35}], "in_r²SCAN": {"bader_charge_without_and_with_the_hole_e": [0.88, 0.84], "correction_for_the_hole's_images_already_included_eV": 1.99}}], "agreement_of_the_functionals": {"shifts_whose_sign_they_agree_on": 5, "shifts_whose_sign_they_disagree_on": 0, "their_mean_span": "0.14 eV, or 16% of the shifts' mean size"}, "clean_face's_top_atoms'_binding_energies_in_r²SCAN_eV": ["Ga bonded to 3 As, 0.8 Å deep: 1121.99"], "structure": {"about": "In Å, with z along the outward normal. The atoms with lines are numbered, and the rest of the species and the slab's nearest atoms follow.", "cell_ang": [[10.16, 0.0, 0.0], [-0.061, 14.347, 0.0], [0.0, 0.0, 23.0]], "atoms": ["O1 0.00 0.00 0.00", "C2 -0.69 -0.16 1.02", "O3 -0.90 -1.36 1.48", "C4 -1.34 0.94 1.78", "Ga5 0.45 1.35 -1.46", "H -2.31 1.13 1.31", "H -0.75 1.85 1.71", "H -1.51 0.64 2.81", "H -0.58 -2.02 0.81", "As -0.54 -3.38 -1.10", "As -0.53 -0.07 -3.22", "As 2.87 1.51 -1.04", "As -0.49 3.54 -0.85", "As -3.84 -1.25 -0.88"]}, "run_times": ["the ground state of a slab in VASP, in PBEsol and then r²SCAN, with its answer to a field (68 atoms): 705 s on 16 vCPUs (AMD EPYC).", "the ground state of a slab in VASP, in PBEsol and then r²SCAN and then HSE06 (68 atoms): 992 s on 16 vCPUs (AMD EPYC).", "a core hole of a slab in VASP, in PBEsol and then r²SCAN, 5 runs (68 atoms): 370 to 1,105 s each on 16 vCPUs (AMD EPYC).", "a core hole of a slab in VASP, in PBEsol and then r²SCAN and then HSE06, 5 runs (68 atoms): 817 to 1,607 s each on 16 vCPUs (AMD EPYC)."]}